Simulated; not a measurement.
{"formula": "MgMoO4", "space_group": "C2/m", "property": "point defect", "of": {"defect": "Mg vacancy", "site": ["Mg", "4g", 0, 0.1793, 0]}, "method": {"name": "HSE06 supercell at one k-point, with the atoms held where r²SCAN left them after a search in PBEsol, and corrected for its size", "program": "VASP 6.6.1, with our DFT code for the band gap and the permittivities, and pydefect 0.10.1 for the correction", "known_error": "This sort of defect wasn't checked systematically, but donors' levels deeper than 0.1 eV were 0.3 eV from measured ones on average, and anion vacancies' 0.5 eV; it binds localised holes less deeply than our study in r²SCAN, by up to 2 eV in the widest gaps."}, "notes": ["At a charge of 0 or above, the vacancy's holes can bond the anions around it in many ways. So further starting structures brought those anions together, or moved one towards the empty site. The most promising new structures, if any, were also relaxed in r²SCAN, and count where it finds them clearly lower. A still lower one isn't ruled out.", "Each charge's spin was chosen at a k-point that splits degenerate levels, and in PBEsol unless another came close there, so a higher one may be the true one. Only the nearest neighbours are listed, so longer bonds may be left out.", "The remaining notes are on the crystal's structure and ground state.", "In a wide-gap oxide of Ti, V, Nb, Ta, Mo or W, the gap in r²SCAN is typically 0 to 15% below the measured edge of absorption, by our tests."], "caution": "Some of these results are doubtful; see the notes after them.", "structure": {"cell": {"a": 10.289, "b": 9.276, "c": 7.042, "beta": 107.12}, "sites": [["Mg", "4g", 0, 0.1793, 0], ["Mg", "4i", 0.201, 0, 0.3579], ["Mo", "4h", 0, 0.2496, 0.5], ["Mo", "4i", 0.2697, 0, 0.905], ["O", "4i", 0.1407, 0, 0.0392], ["O", "4i", 0.1995, 0, 0.6453], ["O", "8j", 0.0417, 0.1527, 0.3037], ["O", "8j", 0.1343, 0.3441, 0.0282], ["O", "8j", 0.1419, 0.3555, 0.6084]], "relaxed_in": "r²SCAN", "starting_structure": "a measured one from the Crystallography Open Database"}, "values": {"host_band_gap_eV": 5.2, "stable_charges": [3, 2, 0, -2], "further_charges_may_be_stable": true, "transition_levels": [{"charges": "+3/+2", "above_valence_band_eV": 0.62, "below_conduction_band_eV": 4.58}, {"charges": "+2/0", "above_valence_band_eV": 1.17, "below_conduction_band_eV": 4.02}, {"charges": "0/-2", "above_valence_band_eV": 1.87, "below_conduction_band_eV": 3.33}]}, "ground_state": {"method": "r²SCAN", "program": "our DFT code", "energy_above_hull_meV_per_atom": 0, "magnetic_order": "none"}, "notes_on_the_results": {"notes": ["Charges from +4 to −2 were calculated, in a supercell of 96 atoms whose images lie 10.6 Å apart. There, at one mean-value k-point, away from Γ, VASP relaxed 45 defect structures with PBEsol, and then, with r²SCAN, the best at each charge that the defect held. A relaxation stops, often at its first step in the second functional, once it is predicted to gain under 4 meV more in the first or 8 meV in the second, and that gain is counted. One that runs out of steps may have up to 50 meV left. The size correction (after Kumagai and Oba) uses a static permittivity of 6.8 to 7.3 by axis. Of two sites it is on the one that is lowest at a charge of −2, by 0.17 eV in PBEsol. Its other charges were started only there, and on another site its levels may differ.", "VASP then ran HSE06 on seven of the defect's structures and on the perfect cell, with the atoms held. Those are the states that were stable in r²SCAN or might become so, and the hybrid hasn't tested any other charge. The valence-band top is the perfect cell's highest level, moved by r²SCAN's step from its k-point to the true top, and the gap of 5.2 eV is HSE06's by our DFT code.", "A hybrid can put a charge's structures and spins in another order than r²SCAN does, and tends to favour bonds between anions. So any other one that r²SCAN had relaxed was to be repeated too, if by r²SCAN's differences of energy it would come within 0.2 eV of being stable in HSE06, within 0.5 eV at a charge that HSE06 hadn't yet run, or within 0.8 eV where it has more such bonds than r²SCAN's choice. That added one run, at a charge of +2, but that changes none of the stable states.", "As the Fermi level rises through the gap, the defect's charge goes from +3 to +2, then 0, then −2. (+3/+2) lies 0.62 eV above the valence-band top and 4.58 eV below the conduction-band bottom. (+2/0) lies 1.17 eV above the valence-band top and 4.02 eV below the conduction-band bottom. It takes more than one electron at once, but there the charge +1 lies 0.03 eV higher, so near that a negative U isn't shown. (0/−2) lies 1.87 eV above the valence-band top and 3.33 eV below the conduction-band bottom. It takes more than one electron at once (negative U), and there the charge −1 lies 0.38 eV higher.", "Counting from the valence-band top, the study from r²SCAN's energies, in the same gap, has (+3/+2) at 0.55 eV; (+2/0) at 1.15 eV; (0/−1) unsettled at 1.68 eV; (−1/−2) at 2.03 eV. That study's energy at a charge of −1 isn't plain r²SCAN's, whose self-interaction tends to spread a carrier. The trapped hole's energy is taken from its orbital, as calculated in the same structure without that carrier.", "At a charge of −2, its 6 nearest O (at first 2.03 to 2.17 Å away) move about 0.2 Å outwards. At a charge of 0, one O atom nearby moves 1.0 Å, and then has 1 O at 1.47 Å, while one other O atom moves 1.0 Å. At a charge of +2, with two unpaired electrons and 91% of the atoms' spin on two O, one O atom nearby moves 1.6 Å towards the site, and then has 1 O at 1.24 Å, while 3 other O atoms move 0.9 to 1.3 Å. At a charge of +3, with one unpaired electron and 78% of the atoms' spin on two O, one O atom nearby moves 2.7 Å, into the empty site, and then has 2 O at 1.34 to 1.39 Å, while 2 other O atoms move 1.6 to 2.4 Å.", "At a charge of +3, HSE06 leaves a force of 2.3 eV/Å, net of any in the perfect cell, on an atom, so that state might gain up to some tenths of an eV by relaxing. With self-interaction taken out, the study in r²SCAN traps a hole 2.03 eV from the valence-band top, at a charge of −1. Methods can differ by half an eV or more on such a carrier, even on one structure.", "In the study in r²SCAN, the last hole at a charge of +3 is bound hardly more deeply, if at all, than one that traps itself in the perfect crystal, which gains 0.75 eV with its self-interaction avoided. So it may belong or pass to the host, and that charge may not be stable. In such a compound of Mo, HSE06's gap may be too wide as well as too narrow, and the levels' depths err with it."]}, "run_times": {"this_property": ["Our DFT code, r²SCAN single point (24 atoms, 36 k-points): 21 s on 4 vCPUs (Intel Xeon Platinum 8259CL).", "Our DFT code, HSE06 single point with band energies (24 atoms, 18 k-points, bands at 5 k-points): 87 s on 16 vCPUs (AMD EPYC).", "Our DFT code, r²SCAN single point with band energies (24 atoms, 75 k-points, bands at 4 k-points): 7 s on 16 vCPUs (AMD EPYC).", "Our DFT code, r²SCAN DFPT Γ-point phonons, permittivity and Born charges with their ground state (24 atoms, 36 k-points, further k-points of its own for the field's response): 3.5 min on 4 vCPUs (Intel Xeon Platinum 8375C).", "pydefect, finite-size charge corrections, 53 runs: 2 to 7 s each on 4 vCPUs, summing to 2.5 min.", "Its runs, timed or not, include those on the perfect crystal, and the semilocal search for the defect's structures."]}}